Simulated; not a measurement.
{"formula": "Y3Rh2Si3", "space_group": "Cmcm", "property": "dilute substitutional solute", "of": {"solute": "B", "on_the_site_of": "Si"}, "method": {"name": "r²SCAN supercell, relaxed in a fixed cell and corrected for its strain", "program": "dft", "known_error": "In pure non-magnetic metals, plain r²SCAN missed 22 measured heats of solution by 0.13 eV on average and up to 0.5, 32 changes of volume by 0.6 Å³ and up to 3.8, with transition metals' the worst, and 18 bindings with a vacancy by 0.07 eV and up to 0.2, and all three heats at saturation were 0.3 to 0.7 eV too high; no compound was checked."}, "notes": ["One atom of B took the place of one of Si in a supercell of 80 atoms that repeats every 10.7 Å, and the atoms were relaxed in the fixed cell. Each of two unlike sites was calculated.", "An element's sites are numbered in the order in which the structure lists them."], "caution": "Some of these results are doubtful; see the notes after them.", "structure": {"cell": {"a": 4.177, "b": 10.655, "c": 13.749}, "sites": [["Y", "4c", 0, 0.1445, 0.25], ["Y", "8f", 0, 0.4203, 0.1136], ["Rh", "8f", 0, 0.2854, 0.5794], ["Si", "4c", 0, 0.8361, 0.25], ["Si", "8f", 0, 0.1117, 0.0396]], "relaxed_in": "r²SCAN", "starting_structure": "a calculated one from the Materials Project"}, "values": {"replaces": "Si", "site": ["Si", "8f", 0, 0.1117, 0.0396], "heat_of_solution_from_its_element_eV": 0.26, "chemical_potential_of_the_replaced_atom_for_that_heat_from_its_element_eV": -1.31, "heat_of_solution_at_saturation_eV": 1.0, "change_of_volume_Å3_per_solute_atom": -4.2}, "ground_state": {"method": "r²SCAN", "program": "dft", "energy_above_hull_meV_per_atom": 5, "magnetic_order": "none"}, "notes_on_the_results": {"notes": ["Its heat of solution on Si2 is 0.26 eV, counted from α-rhombohedral B (space group R-3m). That is for the growth of the host that favours the solute most, with a chemical potential, counted from the element at 0 K, of −1.31 eV for Si, in equilibrium with solid YRhSi from the Materials Project and solid Y₄Rh₄Si₃ (structure by analogy). The heat would be 0.74 eV on Si1. At saturation the heat on Si2 is 1.00 eV, with chemical potentials, counted from the elements at 0 K, of −0.74 eV for B and −1.31 eV for Si, in equilibrium with solid YRhSi from the Materials Project, solid Y₂RhSi₂ from the Materials Project, solid Y₅Si₂B₈ from the Materials Project and solid Y₄Rh₄Si₃ (structure by analogy). That heat depends on how stable solid Y₄Rh₄Si₃ really is, for which only a predicted structure was used. The higher the heat at saturation, the less dissolves there. The other elements' sites weren't calculated, and may be cheaper.", "With the B on Si2, relaxing moves the nearest atoms: 3 Rh by 0.10 Å inwards on average; 1 Si by 0.14 Å outwards. The B ends 0.41 Å off the site, and as nearest neighbours has 3 Rh at 2.14 Å, 4 Y at 2.74 to 3.08 Å and 1 Si at 3.16 Å. By the cell's stress and the host's bulk modulus, each atom of B would shrink the crystal by 4.2 Å³, or 22% of a mean atom's volume. This state has no moments, and no run started with one on the solute.", "On Si1 the B would change the volume by −6.8 Å³, and has 2 Rh at 2.71 Å and 7 Y at 2.77 to 3.23 Å.", "No site between the atoms was calculated, and B usually prefers one in a metal. Each cell was relaxed again after the B had been pushed 0.3 Å off its place, so that no symmetry could hold it. That gained no more than 0.02 eV. A lower form may still have been missed. Zero-point motion and the entropy of vibrations are left out."]}, "run_times": {"this_property": ["Choice of a supercell: 3 s on 16 vCPUs (AMD EPYC).", "r²SCAN single point, 7 runs: from 65 s (16 atoms, 600 k-points) to 4.1 min (80 atoms, 120 k-points) on 16 vCPUs (AMD EPYC), summing to 15 min.", "r²SCAN relaxation in a fixed cell, 6 runs (80 atoms, 18 k-points): from 52 s (4 steps) to 2.5 min (7 steps) on 16 vCPUs (AMD EPYC), summing to 9.1 min.", "Together these used 6.4 vCPU-hours.", "Its runs, timed or not, include those on the perfect crystal, but not any shared ones behind its elements' energies and its competing phases."]}}